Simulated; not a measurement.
{"step": "N2* → 2 N*", "face": "tetragonal WSi₂(112)", "about": "Part of a network of reactions for the thermal atomic layer deposition of WSi2 on itself. The slab was cut from the crystal at rev-vdW-DF2's lattice (a = 3.226, c = 7.858 Å), and is 8.4 Å thick, with its lowest 57% of atoms held and Si outermost. In rev-vdW-DF2 it had the lowest surface energy of 19 endings of 9 low-index faces that aren't polar, each in its smallest cell, at chemical potentials midway between those of the film's equilibria with its two neighbouring solids. In rev-vdW-DF2's tests of this slab with Cl, CO and an adatom, a finer k-mesh than the energies' moved an energy of adsorption by up to 0.005 eV (0.3%), a wider cell (where the site was the same) by 0.04 eV (2.4%), and more held layers by 0.09 eV (5.5%), where the percentages are of those energies' mean size. Its outer atoms shift off their symmetric places, in patterns that lie within 0.02 eV a cell of one another. The film is taken to be this form of the crystal, though it may grow in another, or be amorphous.", "method": "Plane-wave PAW DFT in our DFT code. rev-vdW-DF2 made the structures and vibrations, from starts that learned potentials proposed, and r²SCAN+rVV10, optB88-vdW and RPBE are single points on those structures. optB88-vdW is close kin to rev-vdW-DF2, so their agreement shows little, and RPBE has no dispersion, so it binds large fragments too weakly. A star marks what is adsorbed. Each fragment is alone in its cell on a clean face, where a film that grows is crowded and rough. Energies are electronic, with no zero-point energy unless they say so. The slab is W24Si60, with its lowest 48 atoms held, in a cell of 1.24 nm² by 22.5 Å, with a dipole correction. Its k-mesh is 2×2 shifted for structures and 3×3 for energies, which are extrapolated from a Gaussian smearing of 0.2 eV. Each energy had a search for lower electronic states. rev-vdW-DF2's also tested for a magnet, and the other methods have spin only where it found one. Wavenumbers are with the slab held still, so by the reduced mass the stretch of a bond to one of its atoms is too low, by up to about half where that atom is much the lighter. Reactants and products are each at their lowest found, and apart, from runs that aren't among those timed here. Free molecules and solids were relaxed in rev-vdW-DF2 too, in cells and meshes of their own, and each method has one cutoff for them and the slab. Atoms count as bonded within 1.22 times the sum of their covalent radii plus 0.1 Å, and hollows of different stacking aren't told apart.", "search": "The learned potential PET-MAD began 18 scans and 40 guesses with the bonds half made, and refined the lowest, which it also tried at 24 other places. Another learned potential climbed from 32 copies of the lowest tops. DFT tried 3 of the lowest paths, and a lower one may exist. Moves between sites and conformers are taken to be faster than the step. One calculator jumped between all these structures, which is the likely cause of any warning on its trajectory's energy.", "known_errors": ["Against 15 barriers of small molecules on Ru, Rh, Ir and NiAl, derived from measurements (three are those of functionals that match molecular beams, one of them RPBE), the mean absolute error was 0.41 eV (46% of the mean size) in rev-vdW-DF2, 0.50 (55%) in r²SCAN+rVV10, 0.35 (39%) in optB88-vdW and 0.16 (18%) in RPBE. On average rev-vdW-DF2 put the 7 from the gas 0.56 eV (77%) too low, the 5 splittings on the surface 0.29 eV (31%) too low and the 3 recombinations 0.28 eV (22%) too high. In rev-vdW-DF2, 29 differences between them of over 0.2 eV (0.87 on average) were 58% off, and 86% had the right sign. So rev-vdW-DF2 missed our pass mark (0.2 eV and 25%, with differences under 50% off and 85% right in sign). RPBE met it. Trends between faces are barely tested. No measured case had a halogen, a precursor or a large ligand, or was on Mo or a silicide.", "A random 162 steps were searched again on PET-MAD alone, about three times as hard and from another seed. In rev-vdW-DF2 its top was over 0.1 eV lower (about 14% of a typical barrier) in 24, and that much higher in 11. Only 10 of the lower ones were converged saddles that lead to the products, and those were at most 0.5 eV lower.", "As a test of the program alone, VASP made r²SCAN+rVV10 single points on the same structures for 1099 steps of smaller fragments without spin. Its barriers differed from our DFT code's by a mean 0.004 eV (0.6% of their mean size), and by at most 0.03."], "outcome": "The top is a saddle that was converged on DFT's forces, with a negative curvature along its mode. DFT relaxations from its two sides gave the structures before and after it. Those could stop at 0.05 eV/Å, so either may be a shelf and no true minimum.", "top_above_the_reactants_eV": {"rev-vdW-DF2": 1.03, "r²SCAN+rVV10": 1.02, "optB88-vdW": 1.06, "RPBE": 1.62, "range": "0.60 eV, 51% of their mean size (0.04 eV without RPBE)"}, "top_above_the_free_molecule_eV": {"rev-vdW-DF2": 0.9, "r²SCAN+rVV10": 0.89, "optB88-vdW": 0.89, "RPBE": 1.68, "range": "0.79 eV, 72% of their mean size (0.01 eV without RPBE)", "signs": "agree"}, "reaction_energy_eV": {"rev-vdW-DF2": -1.82, "r²SCAN+rVV10": -1.94, "optB88-vdW": -1.85, "RPBE": -1.14, "range": "0.80 eV, 47% of their mean size (0.12 eV without RPBE)", "signs": "agree"}, "rates": {"about": "By transition-state theory, at kT/h over the highest in free energy of the top and the two sides, with no tunnelling, diffusion or count of equivalent paths. Where two fragments meet, a constant is per site, and is to be multiplied by both coverages. The adsorbate's atoms vibrate harmonically on a rigid slab, with imaginary modes and those under 50 cm⁻¹ raised to that, which understates the entropy of what is loosely bound.", "°C": [200, 300, 400], "forward": {"rev-vdW-DF2_zero_point_change_to_the_top_eV": -0.02, "rev-vdW-DF2_prefactor_over_the_top_at_300_°C_per_s": "2.8e+09", "log10_rate_constant_per_s": {"rev-vdW-DF2": [-1.2, 0.6, 1.8], "r²SCAN+rVV10": [-1.1, 0.6, 1.9], "optB88-vdW": [-1.5, 0.3, 1.6], "RPBE": [-7.6, -4.7, -2.6], "range": [6.5, 5.3, 4.5], "range_without_RPBE": [0.4, 0.3, 0.3]}}, "backward": {"rev-vdW-DF2_zero_point_change_to_the_top_eV": -0.06, "rev-vdW-DF2_prefactor_over_the_top_at_300_°C_per_s": "1.2e+13", "log10_rate_constant_per_s": {"rev-vdW-DF2": [-16.8, -11.5, -7.8], "r²SCAN+rVV10": [-18.0, -12.5, -8.6], "optB88-vdW": [-17.4, -12.0, -8.2], "RPBE": [-15.9, -10.8, -7.2], "range": [2.1, 1.7, 1.4], "range_without_RPBE": [1.2, 1.0, 0.8]}}, "from_the_gas": {"about": "Of an ideal gas that is trapped at every collision, and then either leaves or takes this step, on 15 sites a nm².", "collisions_per_site_and_s_at_10_Pa": [15000.0, 14000.0, 13000.0], "log10_chance_per_collision": {"rev-vdW-DF2": [-13.3, -11.6, -10.4], "r²SCAN+rVV10": [-13.2, -11.5, -10.3], "optB88-vdW": [-13.2, -11.5, -10.3], "RPBE": [-21.6, -18.5, -16.2], "range": [8.4, 7.0, 5.9], "range_without_RPBE": [0.1, 0.1, 0.1]}}}, "in_rev-vdW-DF2": {"apart": {"N2*": "no bond to the slab", "N*": "N to 2 Si and 1 W"}, "along_the_path": {"before": {"eV_against_the_top_on_the_structures_mesh": -0.29, "parting_N1–N2_Å": 1.43, "bonded": "N to 2 Si and 1 W; N to 1 Si and 1 W"}, "top": {"eV_against_the_top_on_the_structures_mesh": 0.0, "parting_N1–N2_Å": 1.83, "bonded": "N to 2 Si and 1 W; N to 1 Si and 1 W"}, "after": {"eV_against_the_top_on_the_structures_mesh": -0.9, "parting_N1–N2_Å": 2.69, "bonded": "N to 2 Si and 1 W; N to 1 Si and 1 W"}}, "at_the_top": {"bonds_to_the_slab_Å": {"N1–Si(s)": [1.79, 1.86], "N1–W(s)": [2.19], "N2–Si(s)": [1.77], "N2–W(s)": [2.15]}, "own_bonds_Å": {"N1–N2": 1.83}, "bader_charge_e": -2.71, "bader_charges_e": {"N1": -1.55, "N2": -1.16}, "work_function_eV": {"clean": 4.63, "with_it": 4.74}, "d_band_centre_of_the_bonded_atoms_when_clean_eV": -0.31, "largest_move_of_a_slab_atom_Å": 0.8, "wavenumbers_cm-1": "433i 325 374 453 545 635", "structure_Å": "N1 0.00 0.00 0.49; N2 -0.41 -1.75 0.81; W(s) 0.12 -1.34 -1.24; Si(s) -0.89 1.26 -0.43; Si(s) 1.81 0.18 0.11; Si(s) -1.86 -2.39 0.01"}}, "notes": ["No barrier was sought between the gas and its adsorbed state."], "doubts": ["Some of these results are doubtful; see the notes after them."], "notes_on_the_results": {"doubts": ["The top moves distant atoms of the slab by up to 0.53 Å, so its energy may include a change of the face itself."]}, "run_times": ["a search for a fragment's poses with the learned potential PET-MAD (86 atoms): 191 s on 16 vCPUs (AMD EPYC).", "a search for a step's saddles with the learned potential PET-MAD (86 atoms): 366 s on 16 vCPUs (AMD EPYC).", "rev-vdW-DF2 search for a saddle and its ends in our DFT code, with the learned potential PET-MAD choosing the steps (86 atoms): 546 s on 16 vCPUs (AMD EPYC).", "rev-vdW-DF2 relaxation of a slab in our DFT code (84 atoms): 26 s on 16 vCPUs (AMD EPYC).", "rev-vdW-DF2 single point on a slab in our DFT code, with a search for lower electronic states, 3 runs (84 to 86 atoms): 18 to 300 s each on 16 vCPUs (AMD EPYC).", "r²SCAN+rVV10 single point on a slab in our DFT code, with a search for lower electronic states, 2 runs (84 to 86 atoms): 68 to 84 s each on 16 vCPUs (AMD EPYC).", "optB88-vdW single point on a slab in our DFT code, with a search for lower electronic states, 2 runs (84 to 86 atoms): 23 to 48 s each on 16 vCPUs (AMD EPYC, Intel Xeon).", "RPBE single point on a slab in our DFT code, with a search for lower electronic states, 2 runs (84 to 86 atoms): 18 to 21 s each on 16 vCPUs (AMD EPYC).", "searches for saddles and their ends with a learned potential, and not DFT (86 atoms): 6 s on one shared H100.", "rev-vdW-DF2 force constants of an adsorbate by finite differences in our DFT code (86 atoms): 160 s on 16 vCPUs (AMD EPYC)."]}